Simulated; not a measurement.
{"formula": "La2ScAlO6", "space_group": "P2_1/c", "property": "point defect", "of": {"defect": "Zr on Sc's site"}, "method": {"name": "HSE06 supercell at one k-point, with the atoms held where r²SCAN left them after a search in PBEsol, and corrected for its size", "program": "VASP 6.6.1, with our DFT code for the band gap and the permittivities, and pydefect 0.10.1 for the correction"}, "notes": ["Charges from +1 to −1 were calculated, in a supercell of 80 atoms whose images lie 11.1 Å apart. There, at one mean-value k-point, away from Γ, VASP relaxed eleven defect structures with PBEsol, and then, with r²SCAN, the best at each charge that the defect held. A relaxation stops, often at its first step in the second functional, once it is predicted to gain under 4 meV more in the first or 8 meV in the second, and that gain is counted. One that runs out of steps may have up to 50 meV left. The size correction (after Kumagai and Oba) uses a static permittivity of 26 to 30 by axis.", "VASP then ran HSE06 on four of the defect's structures and on the perfect cell, with the atoms held. Those are the states that were stable in r²SCAN or might become so, with any other spin that lay lowest in PBEsol but that neither of the two could hold, and the hybrid hasn't tested any other charge. The valence-band top is the perfect cell's highest level, moved by r²SCAN's step from its k-point to the true top, and the gap of 5.9 eV is HSE06's by our DFT code.", "Where Zr has a partly filled d or f shell, its levels are less sure, since its structures and spins come from semilocal functionals, and a hybrid too can misplace such a shell. Much of the conduction-band bottom lies on La, whose 4f levels r²SCAN misplaces, so the defect's levels are less sure than usual.", "Each charge's spin was chosen at a k-point that splits degenerate levels, and in PBEsol unless another came close there, so a higher one may be the true one. Only the nearest neighbours are listed, so longer bonds may be left out.", "The remaining notes are on the crystal's structure and ground state.", "The gap in r²SCAN is typically 20 to 30% too narrow, by our tests."], "caution": "Some of these results are doubtful; see the notes after them.", "structure": {"cell": {"a": 5.555, "b": 5.548, "c": 9.593, "beta": 125.12}, "sites": [["La", "4e", 0.257, 0.0227, 0.7509], ["Sc", "2a", 0, 0, 0], ["Al", "2d", 0.5, 0, 0.5], ["O", "4e", 0.1869, 0.0118, 0.2605], ["O", "4e", 0.2743, 0.7136, 0.0391], ["O", "4e", 0.3273, 0.2322, 0.0394]], "relaxed_in": "r²SCAN", "starting_structure": "a calculated one from the Alexandria database"}, "values": {"host_band_gap_eV": 5.91, "stable_charges": null, "transition_levels": [{"charges": "+1/0", "above_valence_band_eV": null, "below_conduction_band_eV": null}, {"charges": "0/-1", "above_valence_band_eV": null, "below_conduction_band_eV": null}]}, "ground_state": {"method": "r²SCAN", "program": "our DFT code", "energy_above_hull_meV_per_atom": 17, "magnetic_order": "none"}, "notes_on_the_results": {"notes": ["As the Fermi level rises through the gap, the defect's charge seems to go from +1 to 0, then −1. (+1/0) isn't settled: at a charge of 0, the study in r²SCAN, with self-interaction taken out, traps its electron, and the hybrid binds it less than that study does, and by under 0.6 eV if at all, on a structure from that study. Whatever that state's energy, the charges +1 and −1 cross 5.61 eV above the valence-band top and 0.29 eV below the conduction-band bottom, so the donor level is at least that deep. (0/−1) isn't settled: at a charge of 0, the study in r²SCAN, with self-interaction taken out, traps its electron, and the hybrid binds it less than that study does, and by under 0.6 eV if at all, on a structure from that study. The charge of −1 may not be stable at all, since the state at a charge of 0 may lie lower.", "Counting from the valence-band top, the study from r²SCAN's energies, in the same gap, has (+1/0) at 4.86 eV. That study's energy at a charge of 0 isn't plain r²SCAN's, whose self-interaction tends to spread a carrier. The trapped electron's energy is taken from its orbital, as calculated in the same structure without that carrier. Not all of that study's levels are settled.", "At a charge of +1, it has 6 O at 2.08 Å, where Sc had 6 O at 2.08 Å. At a charge of −1, it has 6 O at 2.14 to 2.17 Å, where Sc had 6 O at 2.08 Å.", "With self-interaction taken out, the study in r²SCAN traps an electron 1.04 eV from the conduction-band bottom, at a charge of 0. Methods can differ by half an eV or more on such a carrier, even on one structure.", "These further numbers aren't settled. A state at a charge of 0 isn't counted, since a carrier is bound less than in r²SCAN with its self-interaction taken out. If it is counted, then by HSE06's own states, at +1, 0 and −1, (+1/0) lies 0.58 eV below the conduction-band bottom, and (0/−1) lies 0.00 eV below the conduction-band bottom.", "No starting structure put a second electron into the first one's distortion, so a state with two may lie lower than any here, which would deepen its level or add one.", "HSE06 often makes so wide a gap too narrow, by a few tenths of an eV or, in the widest, by over 2 eV, so levels may lie further from one edge or both than is given, and one just inside the true gap may be missed."], "on_the_method": {"known_error": "Twenty donors' levels were 0.13 eV from measured ones on average, but the eight deeper than 0.1 eV were 0.3 off and the worst 1.2."}}, "run_times": {"this_property": ["Our DFT code, r²SCAN single point (20 atoms, 36 k-points): 9 s on 4 vCPUs (Intel Xeon).", "Our DFT code, HSE06 single point with band energies (20 atoms, 24 k-points, bands at 4 k-points): 1.7 min on 16 vCPUs (AMD EPYC).", "Our DFT code, r²SCAN single point with band energies (20 atoms, 72 k-points, bands at 4 k-points): 17 s on 4 vCPUs (Intel Xeon).", "Our DFT code, r²SCAN DFPT Γ-point phonons, permittivity and Born charges with their ground state (20 atoms, 36 k-points, further k-points of its own for the field's response): 44 s on 16 vCPUs (AMD EPYC).", "pydefect, finite-size charge corrections, 18 runs: 2 to 4 s each on 4 vCPUs, summing to 44 s.", "Its runs, timed or not, include those on the perfect crystal, and the semilocal search for the defect's structures."]}}